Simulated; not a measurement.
{"formula": "YWN3", "space_group": "Pmc2_1", "property": "refractive index and optical absorption", "method": {"name": "r²SCAN by independent particles, moved to HSE06's gap, without excitons, local fields, phonons or spin–orbit coupling", "program": "dft", "known_error": "In our tests on 54 crystals with direct gaps over 1.2 eV, it missed the refractive index measured below the gap by 3% on average, while Abbe numbers were about a quarter too high, and absorption near the edge was often only half the measured."}, "notes": ["If p, d or f levels of W form a band edge, spin–orbit coupling mixes them, which can brighten a weak or forbidden transition, though not one that parity forbids, and can shrink the spread between polarisations.", "The onsets share the error of HSE06's gap. In our tests on 150 semiconductors to which it gave 1 to 4 eV, HSE06 missed the measured gap by 0.3 eV on average, and was up to about 1 eV too narrow in ionic ones.", "Coordinates of k are in the reciprocal axes of the conventional cell.", "The remaining notes are on the crystal's structure and ground state.", "The gap in r²SCAN is typically 20 to 30% too narrow, by our tests.", "With spin–orbit coupling a gap in r²SCAN is usually too narrow, so it needn't be nearer the real one than the gap without."], "caution": "Some of these results are doubtful; see the notes after them.", "structure": {"cell": {"a": 3.576, "b": 5.96, "c": 6.075}, "sites": [["Y", "2a", 0, 0.1538, 0], ["W", "2b", 0.5, 0.3088, 0.4706], ["N", "2a", 0, 0.2293, 0.373], ["N", "2b", 0.5, 0.1043, 0.7016], ["N", "2b", 0.5, 0.4162, 0.0949]], "relaxed_in": "r²SCAN", "starting_structure": "a calculated one from the Materials Project"}, "values": {"refractive_index_at_long_wavelengths": 2.8, "electronic_permittivity": 7.84, "refractive_index_at_589_nm": 2.99, "refractive_index_at_589_nm_by_polarisation": {"along a": 3.01, "along b": 3.11, "along c": 2.83}, "birefringence_at_long_wavelengths": 0.232, "birefringence_at_589_nm": 0.275, "abbe_number": null, "onset_of_direct_absorption_at_1_per_μm_eV": 3.01, "onset_above_band_gap_eV": 0.47, "onset_of_direct_absorption_at_10_per_μm_eV": 3.54, "direct_absorption_at_589_nm_per_μm": 0, "efficiency_of_an_ideal_solar_cell_0.5_μm_thick_by_direct_absorption_percent": 3.4}, "ground_state": {"method": "r²SCAN", "program": "dft", "energy_above_hull_meV_per_atom": 37, "magnetic_order": "none"}, "notes_on_the_results": {"notes": ["Every transition is moved up by 0.70 eV, which makes the least direct gap 2.99 eV, as in HSE06. The band gap in HSE06 is 2.54 eV, and without phonons nothing is absorbed between the two.", "The transition across r²SCAN's least direct gap, at a point near k = (0.07, 0.36, 0), is weak: its Kane energy 2|p|²/m is 0.16 eV, as a mean over polarisations (0.47 along a, 0.00 along b and 0.02 along c). The first transition at that point whose mean Kane energy is 1 eV or more lies 2.06 eV higher.", "Some polarisation reaches 1 per μm at 2.99 eV, and at 3.24 eV all of them do, a spread of 0.25 eV. By axis, it is first reached at 2.99 eV along a, 3.21 eV along b and 3.24 eV along c.", "Up to 10 eV, the mean ε₂, smoothed by 0.1 eV, has peaks of 10 at 4.6 eV and 9.9 at 6.7 eV.", "The mean index rises by 0.1695 from 656 to 486 nm, for an Abbe number of 11.7, which doesn't count, since with phonons the crystal would absorb some of that light across its indirect gap.", "Sunlight (AM1.5G) offers 5.7 mA/cm² above the band gap of 2.54 eV, of which a film 500 nm thick on a mirror, with no reflection at its front, absorbs 1.7 by direct transitions. With only the radiative loss of a perfect absorber with that gap, a film's efficiency would be 3.4%. With so indirect a gap a real film also absorbs with a phonon's help, as silicon does, and could be far more efficient.", "Spin–orbit coupling, which is left out, narrows the least direct gap by 0.05 eV, and may move the onsets by as much.", "The remaining notes are on the crystal's structure and ground state.", "The crystal lies 37 meV per atom above another structure of this formula, one from our own calculations in space group Pnma."]}, "run_times": {"this_property": ["HSE06 single point with band energies (10 atoms, 64 k-points, bands at 4 k-points): 18 s on 16 vCPUs (AMD EPYC).", "r²SCAN single point with independent-particle optics (10 atoms, 128 k-points, 90 bands, k·p interpolation between the k-points): 43 s on 4 vCPUs (AMD EPYC).", "r²SCAN single point with independent-particle optics (10 atoms, 128 k-points, 1 k-point for the optics, 35 empty bands): 17 s on 4 vCPUs (AMD EPYC).", "Together these used 8.8 vCPU-minutes."]}}